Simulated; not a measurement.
{"step": "Si3H8* + I* → SiH3SiH2SiH2* + HI*", "face": "Mo₅Si₃(110)", "about": "Part of a network of reactions for the thermal atomic layer deposition of Mo5Si3 on itself. The slab was cut from the crystal at rev-vdW-DF2's lattice (a = 9.661, c = 4.905 Å), and is 6.8 Å thick, with its lowest 39% of atoms held and Si outermost. In rev-vdW-DF2 it had the lowest surface energy of 18 endings of 3 low-index faces that aren't polar, each in its smallest cell, at chemical potentials midway between those of the film's equilibria with its two neighbouring solids. In rev-vdW-DF2's tests of this slab with Cl, CO and an adatom, a finer k-mesh than the energies' moved an energy of adsorption by up to 0.01 eV (0.7%), a wider cell (where the site was the same) by 0.010 eV (0.5%), and more held layers by 0.11 eV (5.8%), where the percentages are of those energies' mean size.", "method": "Plane-wave PAW DFT in our DFT code. rev-vdW-DF2 made the structures and vibrations, from starts that learned potentials proposed, and r²SCAN+rVV10, optB88-vdW and RPBE are single points on those structures. optB88-vdW is close kin to rev-vdW-DF2, so their agreement shows little, and RPBE has no dispersion, so it binds large fragments too weakly. A star marks what is adsorbed. Each fragment is alone in its cell on a clean face, where a film that grows is crowded and rough. Energies are electronic, with no zero-point energy unless they say so. The slab is Mo30Si24, with its lowest 21 atoms held, in a cell of 1.01 nm² by 22.5 Å, with a dipole correction. Its k-mesh is 2×2 shifted for structures and 3×3 for energies, which are extrapolated from a Gaussian smearing of 0.2 eV. Each energy had a search for lower electronic states. rev-vdW-DF2's also tested for a magnet, and the other methods have spin only where it found one. Wavenumbers are with the slab held still, so by the reduced mass the stretch of a bond to one of its atoms is too low, by up to about half where that atom is much the lighter. Reactants and products are each at their lowest found, and apart, from runs that aren't among those timed here. For a metal complex that any cycle doses, a whole silane, H2, O2, O3 and N2O, that is only among the forms in which it lands from the gas. Atoms count as bonded within 1.22 times the sum of their covalent radii plus 0.1 Å, and hollows of different stacking aren't told apart.", "search": "The learned potential PET-MAD began 18 scans and 40 guesses with the bonds half made, and refined the lowest, which it also tried at 24 other places. Another learned potential climbed from 32 copies of the lowest tops. DFT tried 1 of the lowest paths, and a lower one may exist. Moves between sites and conformers are taken to be faster than the step. One calculator jumped between all these structures, which is the likely cause of any warning on its trajectory's energy.", "known_errors": ["Against 15 barriers of small molecules on Ru, Rh, Ir and NiAl, derived from measurements (three are those of functionals that match molecular beams, one of them RPBE), the mean absolute error was 0.41 eV (46% of the mean size) in rev-vdW-DF2, 0.50 (55%) in r²SCAN+rVV10, 0.35 (39%) in optB88-vdW and 0.16 (18%) in RPBE. On average rev-vdW-DF2 put the 7 from the gas 0.56 eV (77%) too low, the 5 splittings on the surface 0.29 eV (31%) too low and the 3 recombinations 0.28 eV (22%) too high. In rev-vdW-DF2, 29 differences between them of over 0.2 eV (0.87 on average) were 58% off, and 86% had the right sign. So rev-vdW-DF2 missed our pass mark (0.2 eV and 25%, with differences under 50% off and 85% right in sign). RPBE met it. Trends between faces are barely tested. No measured case had a halogen, a precursor or a large ligand, or was on Mo or a silicide.", "A random 162 steps were searched again on PET-MAD alone, about three times as hard and from another seed. In rev-vdW-DF2 its top was over 0.1 eV lower (about 14% of a typical barrier) in 24, and that much higher in 11. Only 10 of the lower ones were converged saddles that lead to the products, and those were at most 0.5 eV lower.", "As a test of the program alone, VASP made r²SCAN+rVV10 single points on the same structures for 1099 steps of smaller fragments without spin. Its barriers differed from our DFT code's by a mean 0.004 eV (0.6% of their mean size), and by at most 0.03."], "outcome": "On the lowest proposed path DFT couldn't converge this step's saddle, so the barrier is only an estimate, which may be too high or too low. The top is no stationary point: DFT relaxed it with its reacting coordinates held where PET-MAD's path was highest, and with springs on any other bond within the adsorbate that was about to part. ", "in_rev-vdW-DF2": {"apart": {"I*": "I to 2 Mo", "HI*": "I to 2 Mo", "SiH3SiH2SiH2*": "Si to 1 Mo and 1 Si; Si to 2 Mo and 1 Si (×2); H to 1 Mo (×3)"}, "at_the_top": {"bonds_to_the_slab_Å": {"Si1–Mo(s)": [2.55, 2.66], "Si1–Si(s)": [2.76], "H2–Mo(s)": [1.86], "H3–Mo(s)": [1.82], "Si8–Mo(s)": [2.52, 2.62], "H9–Mo(s)": [1.78], "H10–Mo(s)": [1.82]}, "own_bonds_Å": {"Si1–H2": 1.61, "Si1–H3": 1.68, "Si1–H4": 1.83, "Si1–Si5": 2.36, "Si5–H6": 1.5, "Si5–H7": 1.5, "Si5–Si8": 2.36, "Si8–H9": 1.77, "Si8–H10": 1.66, "Si8–H11": 1.5, "H4–I12": 1.85}, "bader_charge_e": -0.7, "bader_charges_e": {"Si1": 0.78, "Si5": 1.4, "Si8": 1.27, "I12": -0.2}, "work_function_eV": {"clean": 4.92, "with_it": 4.98}, "d_band_centre_of_the_bonded_atoms_when_clean_eV": -0.32, "largest_move_of_a_slab_atom_Å": 0.19, "wavenumbers_cm-1": "312i 5 33 53 79 81 119 134 182 254 327 369 377 423 436 488 494 523 578 600 638 653 676 774 812 863 1030 1257 1309 1456 1463 1465 1600 2078 2111 2128", "structure_Å": "Si1 0.00 0.00 1.15; H2 -0.46 -1.52 0.92; H3 1.64 0.17 0.83; H4 0.97 -1.01 2.33; Si5 -1.33 1.46 2.46; H6 -1.94 0.59 3.51; H7 -0.33 2.37 3.10; Si8 -2.98 2.70 1.31; H9 -2.58 4.35 0.82; H10 -3.80 1.32 0.90; H11 -3.92 3.30 2.32; I12 2.20 -2.36 2.64; Si(s) -1.35 1.12 -0.98; Mo(s) 1.38 0.48 -0.94; Mo(s) -0.54 -1.55 -0.94; Mo(s) -2.22 3.79 -0.83; Mo(s) -4.08 1.72 -0.86"}}, "notes": ["Si3H8* has no energy, as it relaxed to SiH2SiH2SiH2* + 2 H*."], "run_times": ["a search for a fragment's poses with the learned potential PET-MAD (65 atoms): 740 s on 16 vCPUs (Intel Xeon).", "a search for a step's saddles with the learned potential PET-MAD (66 atoms): 1,975 s on 16 vCPUs (AMD EPYC).", "rev-vdW-DF2 search for a saddle and its ends in our DFT code, with the learned potential PET-MAD choosing the steps (66 atoms): 1,040 s on 16 vCPUs (AMD EPYC).", "rev-vdW-DF2 relaxation of a slab in our DFT code (54 atoms): 20 s on 16 vCPUs (AMD EPYC).", "rev-vdW-DF2 single point on a slab in our DFT code, with a search for lower electronic states, 3 runs (54 to 66 atoms): 14 to 227 s each on 16 vCPUs (AMD EPYC, Intel Xeon).", "r²SCAN+rVV10 single point on a slab in our DFT code, with a search for lower electronic states, 2 runs (54 to 66 atoms): 105 to 169 s each on 16 vCPUs (Intel Xeon).", "optB88-vdW single point on a slab in our DFT code, with a search for lower electronic states, 2 runs (54 to 66 atoms): 19 to 55 s each on 16 vCPUs (AMD EPYC, Intel Xeon).", "RPBE single point on a slab in our DFT code, with a search for lower electronic states, 2 runs (54 to 66 atoms): 16 to 34 s each on 16 vCPUs (AMD EPYC, Intel Xeon).", "searches for saddles and their ends with a learned potential, and not DFT (66 atoms): 31 s on one shared H100.", "rev-vdW-DF2 force constants of an adsorbate by finite differences in our DFT code, 2 runs (66 atoms): 372 to 728 s each on 16 vCPUs (AMD EPYC, Intel Xeon)."]}